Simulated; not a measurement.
{"formula": "Mg3FeAl12Si4O24(BO3)4", "space_group": "Pm", "property": "band gap", "method": {"name": "HSE06, without phonons or spin–orbit coupling", "program": "dft", "known_error": "In our tests on 44 magnetic insulators of 3d metals, HSE06 missed the measured gap, mostly an edge of absorption, by 0.7 eV on average, and was usually too wide."}, "notes": ["Whether the gap is direct is judged in the zone of the magnetic cell, which is twice as large as the crystal's primitive cell and folds its bands.", "Excitations within a partly filled d shell can absorb light far below this gap.", "The remaining notes are on the crystal's structure and ground state.", "r²SCAN+U can choose the wrong magnetic order, or give one to a crystal that really has none."], "structure": {"cell": {"a": 10.348, "b": 5.759, "c": 11.003, "beta": 90.19}, "sites": [["Mg", "1a", 0.0004, 0, -0.0007], ["Mg", "1a", 0.3147, 0, 0.5004], ["Mg", "1b", 0.4995, 0.5, 0.9381], ["Fe", "1b", 0.8077, 0.5, 0.4364], ["Al", "1a", 0.1339, 0, 0.7716], ["Al", "1a", 0.1821, 0, 0.2712], ["Al", "1b", 0.6344, 0.5, 0.1651], ["Al", "1b", 0.6811, 0.5, 0.6694], ["Al", "2c", 0.4085, 0.2498, 0.2195], ["Al", "2c", 0.4069, 0.2499, 0.7199], ["Al", "2c", 0.909, 0.2499, 0.2171], ["Al", "2c", 0.9075, 0.2497, 0.7191], ["Si", "1a", 0.3415, 0, 0.9564], ["Si", "1a", 0.975, 0, 0.4552], ["Si", "1b", 0.4709, 0.5, 0.4833], ["Si", "1b", 0.8414, 0.5, 0.9817], ["B", "1a", 0.6576, 0, 0.2197], ["B", "1a", 0.6582, 0, 0.7205], ["B", "1b", 0.1562, 0.5, 0.7187], ["B", "1b", 0.1598, 0.5, 0.2177], ["O", "1a", 0.0276, 0, 0.195], ["O", "1a", 0.1335, 0, 0.4308], ["O", "1a", 0.183, 0, 0.9312], ["O", "1a", 0.2887, 0, 0.6975], ["O", "1a", 0.3618, 0, 0.3197], ["O", "1a", 0.3826, 0, 0.0995], ["O", "1a", 0.5282, 0, 0.7164], ["O", "1a", 0.7874, 0, 0.215], ["O", "1a", 0.9327, 0, 0.5979], ["O", "1a", 0.9548, 0, 0.8186], ["O", "1b", 0.03, 0.5, 0.2198], ["O", "1b", 0.2861, 0.5, 0.723], ["O", "1b", 0.4334, 0.5, 0.3396], ["O", "1b", 0.4551, 0.5, 0.1192], ["O", "1b", 0.5256, 0.5, 0.7425], ["O", "1b", 0.629, 0.5, 0.5105], ["O", "1b", 0.6827, 0.5, 0.0057], ["O", "1b", 0.7908, 0.5, 0.2361], ["O", "1b", 0.8602, 0.5, 0.6215], ["O", "1b", 0.8821, 0.5, 0.839], ["O", "2c", 0.0882, 0.295, 0.7177], ["O", "2c", 0.228, 0.2951, 0.2177], ["O", "2c", 0.4, 0.2276, 0.8905], ["O", "2c", 0.413, 0.2724, 0.5491], ["O", "2c", 0.5893, 0.2051, 0.2207], ["O", "2c", 0.7265, 0.2045, 0.7214], ["O", "2c", 0.9004, 0.2715, 0.0467], ["O", "2c", 0.9184, 0.228, 0.3873]], "relaxed_in": "r²SCAN+U (U = 2.5 eV on Fe)", "starting_structure": "a calculated one from the Materials Project"}, "values": {"band_gap_eV": 3.94, "gap_type": "direct", "least_direct_gap_eV": 3.94, "sizes_of_the_largest_moments_within_atomic_spheres_μB": {"Fe": 3.4}}, "ground_state": {"method": "r²SCAN+U", "program": "dft", "energy_above_hull_meV_per_atom": 0, "band_gap_eV": 3.33, "magnetic_order": "antiferromagnetic"}, "run_times": {"this_property": ["HSE06 single point with band energies (120 atoms, 4 k-points, bands at 1 k-point, spin-polarised): 97 s on 32 vCPUs (AMD EPYC)."]}}